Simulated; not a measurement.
{"formula": "SrAsSe2F", "space_group": "P4/nmm", "property": "electric field gradients and quadrupole couplings", "method": {"name": "r²SCAN+rVV10", "program": "dft", "known_error": "In our tests on 74 crystals, 83 quadrupole couplings of various elements lay typically 10% from the measured ones, and within 25% four times in five, though small ones can be far off."}, "notes": ["The gradients are for atoms at rest. Vzz is the tensor's principal value of largest size. A coupling is the size of eQVzz/h, for the isotope's tabulated quadrupole moment Q (Stone, IAEA, INDC(NDS)-0833, 2021). A site's number counts its element's sites in the structure's order."], "caution": "The crystal's structure or ground state is in some doubt; see the notes after the results.", "values": {"sites": {"Sr": {"Vzz_1e21_V_per_m2": 1.35, "asymmetry": 0.0, "isotope": "87Sr", "quadrupole_coupling_size_MHz": 9.93, "highest_NQR_line_MHz": 1.65}, "As": {"Vzz_1e21_V_per_m2": -8.97, "asymmetry": 0.0, "Vzz_axis": "along c (towards a neighbouring Se)", "isotope": "75As", "quadrupole_coupling_size_MHz": 67.4, "highest_NQR_line_MHz": 33.7}, "Se1": {"Vzz_1e21_V_per_m2": -40.2, "asymmetry": 0.0}, "Se2": {"Vzz_1e21_V_per_m2": 34.1, "asymmetry": 0.0}, "F": {"Vzz_1e21_V_per_m2": 1.54, "asymmetry": 0.0}}}, "structure": {"origin_choice": 2, "cell": {"a": 3.935, "c": 14.116}, "sites": [["Sr", "2c", 0.25, 0.25, 0.1041], ["As", "2c", 0.25, 0.25, 0.6311], ["Se", "2c", 0.25, 0.25, 0.3962], ["Se", "2c", 0.25, 0.25, 0.7973], ["F", "2a", 0.75, 0.25, 0]], "relaxed_in": "r²SCAN+rVV10", "starting_structure": "a calculated one from the Alexandria database"}, "ground_state": {"method": "r²SCAN+rVV10", "program": "dft", "energy_above_hull_meV_per_atom": 58, "magnetic_order": "none"}, "notes_on_the_results": {"notes": ["By Löwdin's projections, As's p orbital along the axis of Vzz holds 0.92 electrons, and the two across it 0.90 each on average. These counts move charge from anions to cations, so they compare only between sites with like neighbours, and to about 0.03 electron. In our tests an imbalance of under 0.2 electron followed the gradient poorly.", "The remaining notes are on the crystal's structure and ground state.", "In r²SCAN+rVV10, a gap as narrow as this crystal's is often half the real one, or less."]}, "run_times": {"this_property": ["r²SCAN+rVV10 single point with electric field gradients (10 atoms, 196 k-points): 15 s on 4 vCPUs (AMD EPYC).", "r²SCAN+rVV10 single point (10 atoms, 196 k-points): 19 s on 4 vCPUs (AMD EPYC).", "Together these used 2.3 vCPU-minutes."]}}